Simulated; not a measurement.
{"formula": "SrPdN", "space_group": "P4_2/mmc", "property": "Bader charges", "method": {"name": "r²SCAN, with Bader's analysis of the density", "program": "our DFT code", "known_error": "In our tests on over 100 crystals, our DFT code's and VASP's mean charges of an element differed by 0.01 e in the median, and by about 0.3 e at most, in perchlorates, where our DFT code's match a calculation with all the electrons."}, "notes": ["A Bader charge is not an oxidation state: in a salt it's usually smaller, and in an alloy it also counts how the atoms share the space.", "Our own script averages the atoms' charges, and gives any maximum of the density on a bond between two like atoms of a non-metal or metalloid to those atoms.", "Electrons between the atoms, as in an electride, count as an atom's unless the density has a maximum there."], "structure": {"cell": {"a": 3.87, "c": 7.501}, "sites": [["Sr", "2e", 0, 0, 0.25], ["Pd", "2b", 0.5, 0.5, 0], ["N", "2c", 0, 0.5, 0]], "relaxed_in": "r²SCAN", "starting_structure": "a calculated one from the Alexandria database"}, "values": {"mean_charges_e": {"Sr": 1.46, "Pd": -0.13, "N": -1.33}, "mean_basin_volumes_Å3": {"Sr": 17.9, "Pd": 24.5, "N": 13.8}}, "ground_state": {"method": "r²SCAN", "program": "our DFT code", "energy_above_hull_meV_per_atom": 62, "magnetic_order": "none"}, "run_times": {"this_property": ["Our DFT code, r²SCAN single point with Bader charges (6 atoms, 810 k-points): 11 s on 4 vCPUs (AMD EPYC)."]}}